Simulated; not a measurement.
{"formula": "Ca4UN4", "space_group": "C2/m", "property": "orbital make-up of the electronic states", "method": {"name": "r²SCAN, with Löwdin's projections of the states", "program": "our DFT code", "known_error": "In our tests on 61 crystals, our DFT code and VASP agreed within 0.05 eV on a centre and 1 point on a share nine times in ten, but another choice of orbitals often changes a share by 10 to 60% of itself, and typically moves a centre by 0.1 eV, or by 0.3 for an early metal's d and 0.7 for a metal's p."}, "notes": ["Our DFT code projects the states on free atoms' orbitals, made orthogonal by Löwdin's method, and our own script averages over energy, so counts and shares are approximate.", "A shell's centre is the mean energy of the middle 80% of its filled states, over all its element's atoms, and its marks are the means around their 10% and 90% points. Its count includes its share of the bonds, so a formally empty shell has one too.", "What a shell has below the lowest energy that is counted, as in the 2s bands of N, O and F, is left out, so its count can be short.", "Energies are from the valence-band top, and states are counted down to −12 eV. A shell may have gaps between its marks, so its centre is a mean and needn't be a level. Weight in a distant band can pull a mark far out, and the centre too.", "In reality the 5f states of U are much changed by spin–orbit coupling and by correlation, which are left out, so their figures are only a rough guide.", "The shares of the highest filled and the lowest empty state are means over any states that are degenerate with them. Those within 0.3 eV can differ, since a flatter band nearby can outweigh that state.", "The empty d shell of Ca is projected on for the shares, and not for the counts.", "The d shells of Ca and U are wide enough to take in part of the neighbours' states, so their weight in the filled states can be too high.", "The remaining notes are on the crystal's structure and ground state.", "A partly filled 5f shell has several states in r²SCAN, and a calculation can end in one that is up to 0.1 eV per atom above the lowest, with another gap and another ranking of the magnetic orders. In our tests against measurement, r²SCAN bound U₂N₃ too strongly, by 0.12 to 0.15 eV per atom, though it had UN's formation energy right.", "The ground state's moments on uranium are the spins alone, without the orbital moments that spin–orbit coupling brings. The real moments on uranium, and their order, may be quite different, or they may vanish.", "r²SCAN puts the filled 5f levels of uranium too high and the empty ones too low, so the real gap may be much wider than r²SCAN's.", "r²SCAN can choose the wrong magnetic order, or give one to a crystal that really has none."], "caution": "Some of these results are doubtful; see the notes after them.", "values": {"filled_shells": {"U 6d": {"electrons_per_atom": 2.0, "centre_eV": -3.23, "lower_mark_eV": -4.1, "upper_mark_eV": -2.0}, "U 5f": {"electrons_per_atom": 2.7, "centre_eV": -1.36, "lower_mark_eV": -2.9, "upper_mark_eV": 0.0}, "N 2p": {"electrons_per_atom": 4.4, "centre_eV": -2.42, "lower_mark_eV": -3.6, "upper_mark_eV": -1.5}}, "shares_within_0.3_eV_of_the_valence_band_top_percent": {"U 5f": 91, "Ca 3d": 6, "N 2p": 2, "the rest": 2}, "shares_within_0.3_eV_of_the_conduction_band_bottom_percent": {"Ca 3d": 39, "U 5f": 9, "N 2p": 8, "U 6d": 2, "the rest": 43}, "shares_of_the_highest_filled_state_percent": {"U 5f": 94, "Ca 3d": 4, "N 2p": 1, "the rest": 1}, "shares_of_the_lowest_empty_state_percent": {"Ca 3d": 35, "U 5f": 10, "N 2p": 7, "U 6d": 3, "the rest": 44}}, "structure": {"cell": {"a": 11.684, "b": 3.551, "c": 8.6, "beta": 120.56}, "sites": [["Ca", "4i", 0.2043, 0, 0.81], ["Ca", "4i", 0.3856, 0, 0.6093], ["U", "2a", 0, 0, 0], ["N", "4i", 0.1884, 0, 0.2761], ["N", "4i", 0.4169, 0, 0.0892]], "relaxed_in": "r²SCAN", "starting_structure": "a calculated one from the Alexandria database"}, "ground_state": {"method": "r²SCAN", "program": "our DFT code", "energy_above_hull_meV_per_atom": 26, "magnetic_order": "antiferromagnetic"}, "notes_on_the_results": {"notes": ["The rest of the states lies in shells that aren't named, such as most elements' outer s, or in no orbital, as between the atoms. At the conduction-band bottom it is so large that the named shells are a poor description. Most metals' empty p shells aren't projected on, so their neighbours' counts and shares take in part of that weight.", "The remaining notes are on the crystal's structure and ground state.", "The ground state's band edges weren't searched for again with spin–orbit coupling, so its gap with that may be too wide."]}, "run_times": {"this_property": ["Our DFT code, r²SCAN single point with density of states, 2 runs (36 atoms, 60 k-points, 300-point k-mesh for the density of states, spin-polarised): 9.3 to 11 min each on 16 vCPUs (Intel Xeon).", "Of these, the runs added for the analysis of the shells (methods run: r²SCAN) used 2.5 vCPU-hours.", "Of these, the runs added for the analysis of the band edges (methods run: r²SCAN) used 2.9 vCPU-hours.", "A calculation may also rest on runs that weren't added for it."]}}